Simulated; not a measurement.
{"formula": "Y6Ir2O", "space_group": "P2_1/c", "property": "surface energy and work function", "of": {"face": "(0 1 0)", "termination": "2 Y, with Ir at 0.52 Å beneath it as cut"}, "method": {"name": "r²SCAN on a slab", "program": "dft", "known_error": "In our r²SCAN tests on four faces of Fe and Ni, work functions were 0.25 to 1.0 eV too low, and Fe's mean surface energy matched measurement; other magnets' are untested."}, "notes": ["The slab was started in the crystal's magnetic order, and no other was tried at the face.", "The surface stress is rough: in our test on one face of a metal, it went from 0.8 to 1.9 N/m with the mesh and the thickness.", "The cut breaks 20.0 Y–Y (3.51 to 3.61 Å), 10.0 Y–Ir (2.73 to 2.96 Å) and 3.3 Y–O (2.59 Å) bonds per nm², for the two new faces together.", "The slab is bare and stoichiometric. A learned potential (PET-OMat) chose its cut and starting positions, from which r²SCAN relaxed it. A reconstruction may have been missed, and no other thickness was tried.", "The values leave out spin–orbit coupling."], "caution": "Some of these results are doubtful; see the notes after them.", "structure": {"cell": {"a": 6.406, "b": 7.088, "c": 11.202, "beta": 123.46}, "sites": [["Y", "4e", 0.1252, 0.0385, 0.2447], ["Y", "4e", 0.2386, 0.6832, 0.0627], ["Y", "4e", 0.372, 0.172, 0.0596], ["Ir", "4e", 0.2936, 0.104, 0.7548], ["O", "2a", 0, 0, 0]], "relaxed_in": "r²SCAN", "starting_structure": "a calculated one from the Alexandria database", "slab": {"atoms": 36, "thickness_A": 14.2, "surface_cell": {"a": 6.41, "b": 9.35, "gamma": 91.4}}}, "values": {"surface_energy_J_per_m2": 1.15, "work_function_eV": 2.87, "tensile_surface_stress_averaged_over_directions_N_per_m": 1.1, "outer_atoms_move_out_from_slab_middle_A": {"Y": -0.31}}, "ground_state": {"method": "r²SCAN", "program": "dft", "energy_above_hull_meV_per_atom": 28, "magnetic_order": "ferromagnetic", "kind_of_order_is_decided_in_this_method": false}, "notes_on_the_results": {"notes": ["Relaxing moves Ir atoms by up to 1.7 Å, so the values are of a face that has rearranged, and may no longer end as it was cut.", "The remaining notes are on the crystal's structure and ground state.", "The magnetic order is undecided, since a rougher run with opposed spins, which are slight within the atomic spheres, ended near or below parallel spins and wasn't followed up. DFT often gives a metal weak moments that the real one lacks, so this one's may not be real."]}, "run_times": {"this_property": ["The learned potential PET-OMat, first guess at the structure, which DFT may not use (18 atoms): 16 s on 4 vCPUs (AMD EPYC).", "The learned potential PET-OMat, screening and relaxations of candidate slabs, 3 runs (at most 96 atoms): from 84 s (1 face) to 4.7 min (14 faces) on 16 vCPUs (AMD EPYC), summing to 8.3 min.", "r²SCAN relaxation in a fixed cell, 4 runs (spin-polarised, cell with vacuum): from 6.0 min (36 atoms, 24 k-points, 7 steps) to 21 min (72 atoms, 18 k-points, 6 steps) on 16 vCPUs, summing to 51 min.", "r²SCAN single point, 5 runs (spin-polarised): from 3.8 min (18 atoms, 528 k-points) to 29 min (72 atoms, 40 k-points, cell with vacuum) on 16 vCPUs (AMD EPYC), summing to 62 min.", "r²SCAN single point, 3 runs (spin-polarised): from 4.9 min (18 atoms, 504 k-points) to 7.2 min (36 atoms, 280 k-points) on 16 vCPUs (AMD EPYC), summing to 17 min.", "Together these used 37 vCPU-hours.", "These runs were for 4 cuts of its faces together."]}}